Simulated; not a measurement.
{"formula": "PtO2(O2)", "space_group": "C2/m", "property": "relaxed structure and formation energy", "method": {"name": "r²SCAN+rVV10", "program": "our DFT code", "known_error": "On layered crystals in our tests, it missed measured formation enthalpies by 0.08 eV per atom and volumes by 1.9% on average. Its competing phases and elements may have used one too. Put on one zero, their energies agreed within 0.13 meV per atom in nine of ten, but about one magnetic run in fifty ended in another state."}, "notes": ["The values with spin–orbit coupling rest on a further run, with no atom moved and the spins started along c. All the others leave it out. In our tests on six compounds, our DFT code and VASP differed by 0.01 eV per atom on average in the coupling's effect on the formation energy.", "The hull is built from a list of measured and predicted phases of these elements, in the same method. Most of those were relaxed by a learned potential and then loosely by DFT, which in a few left the potential's cell as it was.", "In our tests the cohesive energies of 22 transition metals missed by 0.4 eV per atom on average, and a compound carries its elements' errors in proportion.", "A label such as O1 counts that element's sites, in the structure's order.", "The formation energy is relative to fcc Pt and O₂ molecules.", "Its gap is called direct or indirect in the zone of the magnetic cell, which is twice as large as the crystal's primitive cell and folds its bands.", "Where the moments lie on non-metals, the gap in r²SCAN+rVV10 can be far narrower than a hybrid functional's.", "r²SCAN+rVV10 can choose the wrong magnetic order, or give one to a crystal that really has none."], "caution": "Some of these results are doubtful; see the notes after them.", "values": {"formation_energy_eV_per_atom": -0.375, "energy_above_hull_meV_per_atom": 55, "cohesive_energy_eV_per_atom": 3.88, "band_gap_eV": 2.05, "gap_is_direct": false, "least_direct_gap_eV": 2.1, "density_g_per_cm3": 6.56, "volume_Å3_per_atom": 13.12, "magnetic_order": "antiferromagnetic", "kind_of_order_is_decided_in_this_method": true, "net_moment_μB_per_formula_unit": 0.0, "formation_energy_with_spin_orbit_eV_per_atom": -0.391, "band_gap_with_spin_orbit_eV": 2.06, "dimensions_of_bonding": 2, "is_polar": false, "nearest_neighbours_Å": {"O–O": 1.2, "Pt–O": 2.03}, "neighbours": {"Pt": "6 O at 2.03 Å [PtO₆ octahedron, angles 80 to 100°]", "O1": "1 O at 1.20 Å", "O2": "3 Pt at 2.03 Å"}, "shortest_distances_of_other_pairs_Å": {"Pt–Pt": 3.11}, "lowest_mixture_of_other_formulas": [{"formula": "PtO2", "space_group": "Pnnm", "share_of_atoms": 0.6, "formation_energy_eV_per_atom": -0.671, "structure_is_from": "the Materials Project"}, {"formula": "O2", "space_group": "C2/m", "share_of_atoms": 0.4, "formation_energy_eV_per_atom": -0.068, "structure_is_from": "the Materials Project"}], "energy_above_that_mixture_meV_per_atom": 55}, "structure": {"cell": {"a": 5.393, "b": 3.108, "c": 8.549, "beta": 113.76}, "sites": [["Pt", "2a", 0, 0, 0], ["O", "4i", 0.0699, 0, 0.5751], ["O", "4i", 0.4098, 0, 0.12]], "relaxed_in": "r²SCAN+rVV10", "before_relaxation": {"source": "a calculated one from the Alexandria database", "space_group": "C2/m", "cell": {"a": 5.497, "b": 3.173, "c": 9.083, "beta": 102.39}, "sites": [["Pt", "2a", 0, 0, 0], ["O", "4i", 0.0603, 0, 0.5655], ["O", "4i", 0.371, 0, 0.1063]]}}, "notes_on_the_results": {"notes": ["DFT reaches this structure both by itself and after a learned potential has taken the relaxation's first steps. No distortion of lower symmetry was looked for, except any that an order of spins or orbitals brings, so the crystal may be unstable against one.", "Through its 6 O, Pt shares edges with 6 Pt.", "The strongest bonds, judged by their lengths, form layers and separate O₂ groups, and the shortest contact between those is O–O at 2.96 Å.", "Another structure of this formula, one from Alexandria in space group R-3m, is level with the crystal, and has nearly the same volume.", "In its magnetic order, a distortion strains the crystal by up to 1.1% and shifts atoms by up to 0.06 Å, which is averaged out in the structure that is given."]}, "run_times": {"relaxation_and_ground_state": ["The learned potential PET-MAD, first guess at the structure, which DFT may not use (5 atoms): 18 s on 4 vCPUs (AMD EPYC).", "Our DFT code, r²SCAN+rVV10 single point, 13 runs: from 4 s (5 atoms, 144 k-points, light settings) to 11 s (5 atoms, 363 k-points, spin-polarised, light settings) on 4 vCPUs (AMD EPYC), summing to 1.7 min.", "Our DFT code, r²SCAN+rVV10 single point, 6 runs (spin-polarised, light settings): from 5 s (10 atoms, 196 k-points) to 7 s (10 atoms, 216 k-points) on 16 vCPUs (AMD EPYC), summing to 38 s.", "Our DFT code, r²SCAN+rVV10 relaxation, 4 runs (5 atoms, spin-polarised): from 8 s (144 k-points, 2 steps) to 16 s (120 k-points, 10 steps) on 4 vCPUs (AMD EPYC), summing to 43 s.", "Our DFT code, r²SCAN+rVV10 relaxation, 4 runs (spin-polarised): from 8 s (5 atoms, 576 k-points, 2 steps) to 27 s (10 atoms, 288 k-points, 7 steps) on 16 vCPUs (AMD EPYC), summing to 65 s.", "Our DFT code, r²SCAN+rVV10 single point with band energies, 3 runs (10 atoms, 288 k-points, spin-polarised): from 13 s (bands at 75 k-points) to 18 s (bands at 242 k-points) on 16 vCPUs (AMD EPYC), summing to 45 s.", "Our DFT code, r²SCAN+rVV10 single point with band energies (10 atoms, 56 k-points, bands at 16 k-points, spin-polarised): 12 s on 4 vCPUs (AMD EPYC).", "Our DFT code, r²SCAN+rVV10+SOC single point with band energies (10 atoms, 56 k-points, bands at 16 k-points): 36 s on 16 vCPUs (AMD EPYC).", "Together these used 61 vCPU-minutes."]}}